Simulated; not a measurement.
{"formula": "AgInS2", "space_group": "Pna2_1", "property": "point defect", "of": {"defect": "interstitial S"}, "method": {"name": "HSE06 supercell at one k-point, with the atoms held where r²SCAN left them after a search in PBEsol, and corrected for its size", "program": "VASP 6.6.1, with our DFT code for the band gap and the permittivities, and pydefect 0.10.1 for the correction", "known_error": "This sort of defect wasn't checked systematically, but donors' levels deeper than 0.1 eV were 0.3 eV from measured ones on average, and anion vacancies' 0.5 eV."}, "notes": ["Charges from +2 to −2 were calculated, in a supercell of 48 atoms whose images lie 9.8 Å apart. There, at one mean-value k-point, away from Γ, VASP relaxed 17 defect structures with PBEsol, and then, with r²SCAN, the best at each charge that the defect held. A relaxation stops, often at its first step in the second functional, once it is predicted to gain under 4 meV more in the first or 8 meV in the second, and that gain is counted. One that runs out of steps may have up to 50 meV left. The size correction (after Kumagai and Oba) uses a static permittivity of 9.1 to 9.7 by axis.", "Each charge's spin was chosen in PBEsol, at a k-point that splits degenerate levels, so a higher one may be the true one. Only its likeliest places were calculated, so a lower one may have been missed. Only the nearest neighbours are listed, so longer bonds may be left out.", "The remaining notes are on the crystal's structure and ground state.", "r²SCAN puts Cu's and Ag's filled d levels too high, so such a compound's gap is typically 0.6 to 1.1 eV too narrow, and can close."], "caution": "Some of these results are doubtful; see the notes after them.", "values": {"host_band_gap_eV": 1.6, "stable_charges": [1, 0], "transition_levels": [{"charges": "+1/0", "above_valence_band_eV": 0.29, "below_conduction_band_eV": 1.32}]}, "structure": {"cell": {"a": 7.049, "b": 8.297, "c": 6.744}, "sites": [["Ag", "4a", 0.0883, 0.124, 0], ["In", "4a", 0.0771, 0.6258, -0.0046], ["S", "4a", 0.0719, 0.6217, 0.3637], ["S", "4a", 0.0892, 0.1285, 0.3786]], "relaxed_in": "r²SCAN", "starting_structure": "a measured one from the Crystallography Open Database"}, "ground_state": {"method": "r²SCAN", "program": "our DFT code", "energy_above_hull_meV_per_atom": 0, "magnetic_order": "none"}, "notes_on_the_results": {"notes": ["VASP then ran HSE06 on four of the defect's structures and on the perfect cell, with the atoms held. Those are the states that were stable in r²SCAN or might become so, and the hybrid hasn't tested any other charge. The valence-band top is the perfect cell's highest level, moved by r²SCAN's step from its k-point to the true top, and the gap of 1.6 eV is HSE06's by our DFT code.", "As the Fermi level rises through the gap, the defect's charge goes from +1 to 0. (+1/0) lies 0.29 eV above the valence-band top and 1.32 eV below the conduction-band bottom. No negative state was found to be stable in the gap (though the crossing (0/−2) lies only 0.30 eV inside the conduction band).", "Counting from the valence-band top, the study from r²SCAN's energies, in the same gap, has (+1/0) at 0.45 eV.", "At a charge of 0, it has 1 S at 2.05 Å and 1 In at 2.47 Å, and one S atom has moved 1.0 Å away from it. At a charge of +1, with one unpaired electron and 75% of the atoms' spin on two S and one Ag, it has 1 S at 2.05 Å, and one S atom has moved 0.9 Å away from it.", "Another form of this crystal is 1 meV per atom lower, so this one may be unstable to a distortion that this supercell can't hold."]}, "run_times": {"this_property": ["Our DFT code, r²SCAN single point (16 atoms, 36 k-points): 14 s on 4 vCPUs (AMD EPYC).", "Our DFT code, HSE06 single point (16 atoms, 54 k-points): 3.7 min on 16 vCPUs (AMD EPYC).", "Our DFT code, r²SCAN single point with band energies (16 atoms, 54 k-points, bands at 4 k-points): 22 s on 4 vCPUs (AMD EPYC).", "Our DFT code, r²SCAN DFPT Γ-point phonons, permittivity and Born charges with their ground state (16 atoms, 72 k-points, 294-point k-mesh for the density and further k-points of its own for the field's response): 3.9 min on 16 vCPUs (AMD EPYC).", "pydefect, finite-size charge corrections, 18 runs: 2 to 3 s each on 4 vCPUs, summing to 38 s.", "Its runs, timed or not, include those on the perfect crystal, and the semilocal search for the defect's structures."]}}